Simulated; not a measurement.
{"formula": "SrAg2SiSe2S2", "space_group": "C2", "property": "surface energy and band edges", "of": {"face": "(0 0 1)", "termination": "half a plane of Sr, with Se at 0.80 Å beneath it as cut"}, "method": {"name": "r²SCAN on a slab", "program": "dft"}, "notes": ["The cut leaves half of one plane on each side, and a face that ends in a whole plane can have very different values.", "The slab is bare and stoichiometric. A learned potential (PET-OMat) chose its cut and starting positions, from which r²SCAN relaxed it, with its middle held.", "The remaining notes are on the crystal's structure and ground state.", "r²SCAN puts Cu's and Ag's filled d levels too high, so such a compound's gap is typically 0.6 to 1.1 eV too narrow, and can close."], "caution": "Some of these results are doubtful; see the notes after them.", "structure": {"cell": {"a": 10.352, "b": 6.9, "c": 7.039, "beta": 131.32}, "sites": [["Ag", "4c", 0.1958, 0, 0.6815], ["Sr", "2a", 0, 1.0045, 0], ["Si", "2b", 0, 0.4922, 0.5], ["Se", "4c", 0.1583, 0.6876, 0.849], ["S", "4c", 0.1621, 0.3183, 0.4833]], "relaxed_in": "r²SCAN", "starting_structure": "a calculated one from the Open Quantum Materials Database", "slab": {"atoms": 64, "thickness_A": 21.1, "surface_cell": {"a": 6.9, "b": 10.35, "gamma": 90.0}}}, "values": {"surface_energy_J_per_m2": null, "ionisation_energy_eV": null, "electron_affinity_eV": null}, "ground_state": {"method": "r²SCAN", "program": "dft", "energy_above_hull_meV_per_atom": 22, "magnetic_order": "none"}, "notes_on_the_results": {"notes": ["More than 3.5 Å below the face, neighbouring atoms move 0.5 Å against each other as the slab relaxes, so it may no longer be a piece of this crystal. So its figures are unreliable, and none is given as a value.", "The cut breaks 5.6 Ag–Se (2.88 Å), 5.6 Sr–S (3.21 to 3.40 Å) and 5.6 Sr–Se (3.21 to 3.30 Å) bonds per nm², for the two new faces together."], "on_the_method": {"known_error": "None applies, since it gives no value."}}, "run_times": {"this_property": ["The learned potential PET-OMat, first guess at the structure, which DFT may not use (8 atoms): 10 s on 4 vCPUs (AMD EPYC).", "The learned potential PET-OMat, screening and relaxations of candidate slabs, 3 runs (at most 128 atoms): from 46 s (1 face) to 3.9 min (12 faces) on 16 vCPUs, summing to 6.6 min.", "r²SCAN relaxation in a fixed cell, 6 runs (cell with vacuum): from 19 s (24 atoms, 12 k-points, 6 steps) to 2.6 min (64 atoms, 12 k-points, 7 steps) on 16 vCPUs, summing to 6.5 min.", "r²SCAN single point, 7 runs: from 8 s (16 atoms, 105 k-points) to 68 s (64 atoms, 15 k-points, cell with vacuum) on 16 vCPUs, summing to 3.5 min.", "r²SCAN single point, 4 runs: from 32 s to 52 s (both of those: 24 atoms, 9 k-points, cell with vacuum) on 4 vCPUs (Intel Xeon), summing to 2.7 min.", "r²SCAN single point with band energies, 3 runs (cell with vacuum): from 54 s (40 atoms, 20 k-points, bands at 16 k-points) to 2.1 min (64 atoms, 15 k-points, bands at 14 k-points) on 16 vCPUs, summing to 4.3 min.", "r²SCAN single point with band energies (8 atoms, 100 k-points, bands at 1 k-point): 8 s on 4 vCPUs (Intel Xeon).", "HSE06 single point with band energies (8 atoms, 100 k-points, bands at 1 k-point): 37 s on 16 vCPUs (AMD EPYC).", "HSE06 single point (8 atoms, 100 k-points): 83 s on 16 vCPUs (AMD EPYC).", "HSE06 single point, 2 runs (24 atoms, 9 k-points, cell with vacuum): 43 to 79 s each on 16 vCPUs.", "Together these used 6.9 vCPU-hours.", "These runs were for 3 cuts of its faces together."]}}